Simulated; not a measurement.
{"formula": "HoTaO4", "space_group": "P2/c", "property": "quasiparticle band gap", "method": {"name": "G₀W₀ from r²SCAN, without phonons or spin–orbit coupling, but for the values that name the coupling", "program": "our DFT code", "known_error": "In our tests on 47 oxides of early transition metals, G₀W₀ from r²SCAN was nearly always too wide: by 0.3 eV on average against ten band gaps, and by 1.2 against 37 edges of absorption. With Ti, V or Cr that is probably partly because our basis is incomplete."}, "notes": ["The 4f electrons of Ho are held in the core, so this is the gap between the other bands, and any 4f level inside it is missed. There is no harder PAW file with that core, so every run has the usual one for Ho.", "Spin–orbit coupling on Ta can narrow the gap by tenths of an eV or more where its p or d states form a band edge, above all a degenerate one.", "Excitons absorb light below this gap: by some tens of meV in a covalent semiconductor, by up to several tenths of an eV in an oxide, and by 1 to 4 eV where molecular ions or separate groups, such as NO₂⁻ or VO₄³⁻, hold them.", "Our DFT code gives the quasiparticle levels, and our own scripts extrapolate them in plane waves and k-points and interpolate them onto a denser mesh of k-points.", "Coordinates of k are in the reciprocal axes of the conventional cell.", "The remaining notes are on the crystal's structure and ground state.", "Ho is calculated as trivalent, with its 4f electrons held in the core, so their moment and levels are left out. Its PAW file is pslibrary's, regenerated with an added f projector that was set by agreement with VASP.", "The ground state's values with spin–orbit coupling are our DFT code's without it, plus the changes that VASP finds in r²SCAN, since our DFT code can't add it with our PAW files that hold 4f electrons in the core."], "values": {"band_gap_eV": 6.31, "gap_type": "indirect", "valence_top_at": "Γ", "conduction_bottom_at": "near k = (0.34, 0.5, 0.35)", "least_direct_gap_eV": 6.74, "least_direct_gap_at": "near k = (0.19, 0.28, 0.25)", "numerical_error_eV": 0.08, "quasiparticle_weight_at_valence_top": 0.78, "quasiparticle_weight_at_conduction_bottom": 0.82, "gap_between_the_same_states_in_r²SCAN_eV": 4.58, "gap_between_the_same_states_with_bare_exchange_eV": 15.0, "band_gap_with_spin_orbit_eV": 6.25, "least_direct_gap_with_spin_orbit_eV": 6.66}, "structure": {"cell": {"a": 5.092, "b": 5.421, "c": 5.284, "beta": 96.42}, "sites": [["Ho", "2e", 0, 0.2347, 0.25], ["Ta", "2f", 0.5, 0.6968, 0.25], ["O", "4g", 0.2502, 0.0811, 0.5975], ["O", "4g", 0.2663, 0.4378, 0.9907]], "relaxed_in": "r²SCAN", "starting_structure": "a calculated one from the Materials Project"}, "ground_state": {"method": "r²SCAN", "program": "our DFT code", "energy_above_hull_meV_per_atom": 0, "band_gap_eV": 4.58, "band_gap_with_spin_orbit_eV": 4.53, "magnetic_order_without_4f_moments": "none"}, "notes_on_the_results": {"notes": ["On 32 k-points, with the screening and the empty bands cut off at 100 eV, G₀W₀'s gap is an unconverged 5.94 eV. Extrapolating the mesh, from 16 and 32 points, changes that by +0.01 eV. Extrapolating the basis, by runs with harder PAW files and cutoffs of up to 260 eV on a coarser mesh, and by a remainder that is fitted to higher cutoffs in small cells, changes it by +0.36 eV. An edge lies between the mesh's points, where the correction is interpolated. The numerical error is about ±0.08 eV, mostly from the basis.", "The gap with spin–orbit coupling is G₀W₀'s, less the 0.06 eV that the coupling takes from the gap in VASP's r²SCAN on this structure. That is only an estimate. The least direct gap with it is estimated in the same way. The coupling can't be added in our DFT code, since our PAW files with 4f electrons in the core are only scalar-relativistic."]}, "run_times": {"this_property": ["Our DFT code, G₀W₀@r²SCAN quasiparticle energies with their ground state, 6 runs (12 atoms): from 9 s (4 k-points, 377 bands, 100 eV screening cutoff) to 71 s (4 k-points, 1,442 bands, 260 eV screening cutoff) on 4 vCPUs (AMD EPYC), summing to 3.1 min.", "Our DFT code, r²SCAN single point with band energies (12 atoms, 72 k-points, bands at 10 k-points): 7 s on 4 vCPUs (AMD EPYC).", "Together these used 13 vCPU-minutes."]}}